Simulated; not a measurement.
{"formula": "Sc4Co3Ni", "space_group": "P4/mmm", "property": "plasma frequency and Fermi velocity", "method": {"name": "r²SCAN", "program": "The DFT code and BoltzTraP2 26.3.1", "known_error": "In our tests on 28 metals, its plasma frequencies missed the measured ones by 13% in the median and were mostly too high, most of all in the magnets Fe and FeSn, at 1.7 and 2.6 times the measured."}, "notes": ["BoltzTraP2 interpolated the bands from 168 irreducible k-points. The sums over the Fermi surface are at 300 K, without spin–orbit coupling. The plasma frequency is Drude's, unscreened. All electrons are taken to have one mean free path λ, which isn't calculated. Correlations that make electrons heavier are left out.", "These are the figures of the magnetic order that is given, and can change much with that order.", "The remaining notes are on the crystal's structure and ground state.", "r²SCAN can give a metal moments that are too large, or that the real one lacks, and can choose the wrong order."], "structure": {"cell": {"a": 4.453, "c": 6.304}, "sites": [["Sc", "4i", 0, 0.5, 0.2468], ["Co", "1a", 0, 0, 0], ["Co", "1b", 0, 0, 0.5], ["Co", "1c", 0.5, 0.5, 0], ["Ni", "1d", 0.5, 0.5, 0.5]], "relaxed_in": "r²SCAN", "starting_structure": "a calculated one from the Alexandria database"}, "values": {"plasma_frequency_eV": 4.55, "rms_fermi_velocity_1e5_m_per_s": 5.92, "resistivity_times_mean_free_path_1e-16_ohm_m2": 14.7, "lowest_plasma_frequency_eV": 4.51, "highest_plasma_frequency_eV": 4.57, "resistivity_times_mean_free_path_along_best_axis_1e-16_ohm_m2": 14.6, "resistivity_times_mean_free_path_along_worst_axis_1e-16_ohm_m2": 14.8, "spin_polarisation_of_current_percent": 68}, "ground_state": {"method": "r²SCAN", "program": "dft", "energy_above_hull_meV_per_atom": 0, "magnetic_order": "ferromagnetic"}, "notes_on_the_results": {"notes": ["The plasma frequency is 4.57 eV in the ab plane and 4.51 along c, with a root mean square of 4.55.", "The resistivity times λ is 14.6 × 10⁻¹⁶ Ω m² in the ab plane and 14.8 along c, with a harmonic mean of 14.7.", "The mean plasma frequency is 4.16 eV for the majority spin and 1.83 eV for the minority spin, which add in squares. In these sums the two spins have 0.26 and 0.09 states per eV and atom, with root-mean-square velocities of 6.29 and 4.71 × 10⁵ m/s. With one relaxation time, the current's spin polarisation is 68%, in favour of the majority spin."]}, "run_times": {"this_property": ["r²SCAN single point with band energies, 3 runs (8 atoms, 720 k-points, spin-polarised): from 11 s (bands at 72 k-points) to 24 s (bands at 168 k-points) on 16 vCPUs (AMD EPYC), summing to 56 s.", "BoltzTraP2, band interpolation and Boltzmann transport, 2 runs (8 atoms, 9 bands): 10 s (168 irreducible k-points) and 11 s (72 irreducible k-points) on 4 vCPUs (AMD EPYC).", "Together these used 16 vCPU-minutes."]}}